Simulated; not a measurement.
{"formula": "CaPd2Zn9", "space_group": "I4_1/amd", "property": "optical response and colour of a metal", "method": {"name": "r²SCAN", "program": "dft", "known_error": "In our tests on 21 metals, its reflectance near 633 nm missed the measured one by 4 percentage points in the median, but by 19 to 28 in copper, TiN and AuAl₂, and in an earlier test by 38 in VN."}, "notes": ["The spectrum is that of independent particles, without local fields or spin–orbit coupling. The free electrons' damping isn't calculated, but taken as 0.1 eV. The transitions between bands are smeared by 0.1 eV, and their lifetimes, which would smooth peaks and dips, are left out.", "A reflectance is a flat surface's at normal incidence, and the colour is that of its mirror reflection in daylight. They and ε are means over polarisations. The film is free-standing and has that mean ε, and the sunlight is AM1.5G. The sphere is far smaller than the wavelength, and a value for a range is a mean over photon energy.", "The lowest plasmon is taken as the first energy at which ε₁ rises through zero with an ε₂ under 2, or under 5 if that zero is sharp. The strongest peak of energy loss can lie far higher. Over 8 eV ε₁ often grazes zero, so the plasmon can be many eV wide, and another zero could have counted. Its energy hasn't been tested against measurement."], "structure": {"origin_choice": 2, "cell": {"a": 10.48, "c": 6.907}, "sites": [["Ca", "4a", 0, 0.75, 0.125], ["Pd", "8d", 0, 0, 0.5], ["Zn", "4b", 0, 0.25, 0.375], ["Zn", "32i", 0.1218, 0.0414, 0.1797]], "relaxed_in": "r²SCAN", "starting_structure": "a calculated one from the Alexandria database"}, "values": {"unscreened_plasma_energy_of_free_electrons_eV": 4.18, "least_unscreened_plasma_energy_over_polarisations_eV": 4.09, "polarisation_of_plasmon_and_onset": "none, as they are those of the mean ε", "lowest_plasmon_eV": 11.69, "interband_onset_eV": null, "reflectance_percent": {"450 nm": 57, "550 nm": 72, "633 nm": 75, "650 nm": 75}, "permittivity_at_633_nm": {"ε1": -16, "ε2": 18}, "interband_ε2": {"0.5 eV": 172, "0.75 eV": 81, "1 eV": 41, "1.25 eV": 28, "1.5 eV": 23, "2 eV": 17, "3 eV": 11, "5 eV": 4.4}, "plasmonic_quality_−ε1/ε2_at_633_nm": 0.91, "colour_CIELAB": {"L*": 88, "a*": 0, "b*": 11, "C*": 11}, "sunlight_absorbed_by_an_opaque_piece_percent": 26, "daylight_through_a_10_nm_film_percent": 28, "width_of_hyperbolic_range_eV": 0.0, "absorption_of_a_small_sphere_in_water_um2_per_um3": {"400 to 700 nm": 18, "700 to 1350 nm": 3.1}, "mean_interband_ε2_from_800_to_2500_nm": 58}, "ground_state": {"method": "r²SCAN", "program": "dft", "energy_above_hull_meV_per_atom": 14, "magnetic_order": "none"}, "notes_on_the_results": {"notes": ["The free electrons' plasma energy is 4.18 eV (4.2 across c and 4.1 along c). With the transitions between bands, the lowest plasmon lies at 11.69 eV, where the mean ε₁ rises through zero and ε₂, with the free electrons' part, is 1.1.", "The mean ε₂ of the transitions between bands is already over 1 at 0.3 eV, the lowest energy that is looked at, so no onset is given. A clear window, in which it stays under 1 just above the plasmon, is looked for only where the plasmon lies under 5 eV.", "At 633 nm, by axis, ε is −18 + 13i across c and −12 + 28i along c. Depending on the polarisation, it reflects 78% across c and 68% along c, a contrast of 10 points.", "The absorption of a small sphere of it in water has no strong, clear peak between 0.5 and 5 eV, but rises to 122 μm² per μm³ by 5 eV. The sphere's plasmon needs ε₁ near −3.5 and a small ε₂."]}, "run_times": {"this_property": ["r²SCAN single point with independent-particle optics (24 atoms, 180 k-points, 90-point k-mesh for the optics, 302 bands, k·p interpolation between the k-points): 1.7 min on 16 vCPUs (Intel Xeon)."]}}